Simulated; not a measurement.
{"formula": "K3NaZr2O6", "space_group": "C2/m", "property": "refractive index and optical absorption", "method": {"name": "r²SCAN by independent particles, moved to HSE06's gap, without excitons, local fields, phonons or spin–orbit coupling", "program": "dft", "known_error": "In our tests on 54 crystals with direct gaps over 1.2 eV, it missed the refractive index measured below the gap by 3% on average, while Abbe numbers were about a quarter too high, and absorption near the edge was often only half the measured."}, "notes": ["Coordinates of k are in the reciprocal axes of the conventional cell.", "The remaining notes are on the crystal's structure and ground state.", "The gap in r²SCAN is typically 20 to 30% too narrow, by our tests."], "values": {"refractive_index_at_long_wavelengths": 1.83, "electronic_permittivity": 3.33, "refractive_index_at_589_nm": 1.85, "refractive_index_at_589_nm_by_polarisation": {"perpendicular to the ab plane": 1.82, "along b": 1.87, "along a": 1.87}, "birefringence_at_long_wavelengths": 0.049, "birefringence_at_589_nm": 0.053, "abbe_number": 41, "onset_of_direct_absorption_at_1_per_μm_eV": 6.09, "onset_above_band_gap_eV": 0.2, "onset_of_direct_absorption_at_10_per_μm_eV": 6.32, "direct_absorption_at_589_nm_per_μm": 0, "efficiency_of_an_ideal_solar_cell_0.5_μm_thick_by_direct_absorption_percent": 0.0}, "structure": {"cell": {"a": 5.728, "b": 9.922, "c": 6.437, "beta": 107.2}, "sites": [["K", "2a", 0, 0, 0], ["K", "4g", 0, 0.3438, 0], ["Na", "2d", 0, 0.5, 0.5], ["Zr", "4h", 0, 0.1671, 0.5], ["O", "4i", 0.1884, 0, 0.6836], ["O", "8j", 0.2495, 0.1879, 0.3126]], "relaxed_in": "r²SCAN", "starting_structure": "a calculated one from the Open Quantum Materials Database"}, "ground_state": {"method": "r²SCAN", "program": "dft", "energy_above_hull_meV_per_atom": 0, "magnetic_order": "none"}, "notes_on_the_results": {"notes": ["Every transition is moved up by 1.08 eV, which makes the least direct gap 5.89 eV, as in HSE06. That is also its band gap.", "The transition across r²SCAN's least direct gap, at the zone-boundary point k = (0, 1, 0), is forbidden or nearly so: its Kane energy 2|p|²/m is under 0.01 eV. The first transition at that point whose mean Kane energy is 1 eV or more lies 0.36 eV higher.", "Some polarisation reaches 1 per μm at 6.03 eV, and at 6.17 eV all of them do, a spread of 0.14 eV. The first polarisation lies at 33° from c and the last along a, 75° apart.", "Up to 13 eV, the mean ε₂, smoothed by 0.1 eV, has peaks of 4.1 at 6.8 eV, 4.5 at 7.7 eV, 4.7 at 10.9 eV and 3.9 at 11.7 eV.", "The onsets share the error of HSE06's gap. In our tests on crystals other than halides to which it gave 4 to 6 eV, HSE06 missed 14 measured band gaps by 0.4 eV on average, nearly always too narrow, and 28 edges of absorption by as much, either way."]}, "run_times": {"this_property": ["HSE06 single point with band energies (12 atoms, 30 k-points, bands at 5 k-points): 10 s on 16 vCPUs (AMD EPYC).", "r²SCAN single point with independent-particle optics (12 atoms, 100 k-points, 96 bands, k·p interpolation between the k-points): 34 s on 4 vCPUs (Intel Xeon).", "r²SCAN single point with independent-particle optics (12 atoms, 100 k-points, 1 k-point for the optics, 34 empty bands): 12 s on 4 vCPUs (Intel Xeon).", "Together these used 5.7 vCPU-minutes."]}}